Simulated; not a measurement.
{"formula": "Mo9Se11", "space_group": "P6_3/m", "property": "band gap", "method": {"name": "HSE06, without phonons or spin–orbit coupling", "program": "dft", "known_error": "In our tests HSE06 closed several narrow gaps, of up to 0.3 eV, and an optical one of 0.75 eV. A zero can also be false where the real crystal has a lower symmetry."}, "notes": ["The calculation keeps the crystal's symmetry, so it could miss a gap that needs orbitals or charges to order, or atoms to pair."], "structure": {"cell": {"a": 9.559, "c": 12.192}, "sites": [["Mo", "6h", 0.1789, 0.5007, 0.25], ["Mo", "12i", 0.1646, 0.6467, 0.0615], ["Se", "4f", "1/3", "2/3", 0.6031], ["Se", "6h", 0.0099, 0.6414, 0.25], ["Se", "12i", 0.0389, 0.3368, 0.0783]], "relaxed_in": "r²SCAN", "starting_structure": "a measured one from the Crystallography Open Database"}, "values": {"band_gap_eV": 0.0}, "ground_state": {"method": "r²SCAN", "program": "dft", "energy_above_hull_meV_per_atom": 52, "band_gap_eV": 0.0, "magnetic_order": "none"}, "run_times": {"this_property": ["HSE06 single point with band energies (40 atoms, 2×2×2 k-mesh, bands at 4 k-points): 6.2 min on 32 vCPUs (AMD EPYC).", "HSE06 single point (40 atoms, 2×2×2 k-mesh): 4.7 min on 32 vCPUs (AMD EPYC).", "Together these used 5.8 vCPU-hours."]}}